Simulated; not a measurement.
{"formula": "ZrCo6As4", "space_group": "P-6m2", "property": "orbital make-up of the electronic states", "method": {"name": "r²SCAN, with Löwdin's projections of the states", "program": "our DFT code", "known_error": "In our tests on 61 crystals, our DFT code and VASP agreed within 0.05 eV on a centre and 1 point on a share nine times in ten, but another choice of orbitals often changes a share by 10 to 60% of itself, and typically moves a centre by 0.1 eV, or by 0.3 for an early metal's d and 0.7 for a metal's p."}, "notes": ["Our DFT code projects the states on free atoms' orbitals, made orthogonal by Löwdin's method, and our own script averages over energy, so counts and shares are approximate.", "A shell's centre is the mean energy of the middle 80% of its filled states, over all its element's atoms, and its marks are the means around their 10% and 90% points. Its count includes its share of the bonds, so a formally empty shell has one too.", "Energies are from the Fermi level, and states are counted down to −12 eV, or −17 for Zr 4d, As 4s and As 4p. A shell may have gaps between its marks, so its centre is a mean and needn't be a level. Weight in a distant band can pull a mark far out, and the centre too.", "Densities of states are of both spins, and are converged to about 5%, except beside narrow peaks and in dips. Those at the Fermi level are averaged over about 0.1 eV, so beside a steep edge they take in its tail.", "The rest of the states lies in shells that aren't named, such as most elements' outer s, or in no orbital, as between the atoms. Most metals' empty p shells aren't projected on, so their neighbours' counts and shares take in part of that weight.", "The remaining notes are on the crystal's structure and ground state.", "r²SCAN puts the magnetic metals Cr, Fe and Co too low in energy beside many of their compounds, so one that has been made can seem unstable, most of all where that element is among its competing phases.", "r²SCAN can give a metal moments that are too large, or that the real one lacks, and can choose the wrong order."], "caution": "The crystal's structure or ground state is in some doubt; see the notes after the results.", "values": {"filled_shells": {"Zr 4d": {"electrons_per_atom": 3.1, "centre_eV": -3.39, "lower_mark_eV": -8.5, "upper_mark_eV": -0.9}, "Co 3d": {"electrons_per_atom": 7.9, "centre_eV": -2.27, "lower_mark_eV": -4.5, "upper_mark_eV": -0.9}, "As 4s": {"electrons_per_atom": 1.6, "centre_eV": -12.83, "lower_mark_eV": -14.2, "upper_mark_eV": -8.2}, "As 4p": {"electrons_per_atom": 3.7, "centre_eV": -5.35, "lower_mark_eV": -7.5, "upper_mark_eV": -2.4}}, "states_at_the_fermi_level_per_eV_per_atom": 0.33, "mean_states_per_eV_per_atom_in_ranges_from_the_fermi_level": {"−1.5 to 0 eV": 0.93, "−0.3 to 0 eV": 0.3, "0 to 0.3 eV": 0.52, "0 to 1.5 eV": 0.7}, "shares_at_the_fermi_level_percent": {"Co 3d": 68, "As 4p": 16, "Zr 4d": 10, "As 4s": 3, "the rest": 4}, "states_at_the_fermi_level_per_eV_per_atom_of_its_element": {"Zr 4d": 0.35, "Co 3d": 0.41, "As 4s": 0.026, "As 4p": 0.14}}, "structure": {"cell": {"a": 6.748, "c": 3.624}, "sites": [["Zr", "1a", 0, 0, 0], ["Co", "3j", 0.5335, 0.4665, 0], ["Co", "3k", 0.2005, 0.7995, 0.5], ["As", "1c", "1/3", "2/3", 0], ["As", "3k", 0.8131, 0.1869, 0.5]], "relaxed_in": "r²SCAN", "starting_structure": "a calculated one from the Alexandria database"}, "ground_state": {"method": "r²SCAN", "program": "our DFT code", "energy_above_hull_meV_per_atom": 61, "magnetic_order": "antiferromagnetic", "kind_of_order_is_decided_in_this_method": false}, "notes_on_the_results": {"notes": ["Within 1.5 eV of the Fermi level the density of states, per eV and atom and averaged over about 0.1 eV, is highest (1.87) at −1.25 eV. Within 1.5 eV of the Fermi level it is lowest (0.28) at −0.15 eV.", "The remaining notes are on the crystal's structure and ground state.", "The magnetic order is undecided, since the lowest states are too close to rank with confidence.", "In its magnetic order, a distortion shifts atoms by up to 0.01 Å, which is averaged out in the structure that is given."]}, "run_times": {"this_property": ["Our DFT code, r²SCAN single point with density of states (22 atoms, 180 k-points, 1,080-point k-mesh for the density of states, spin-polarised): 4.3 min on 16 vCPUs (AMD EPYC)."]}}